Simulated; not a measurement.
{"formula": "ScCo2GaC", "space_group": "Cmcm", "property": "electric field gradients and quadrupole couplings", "method": {"name": "r²SCAN", "program": "dft", "known_error": "In our tests on 74 crystals, none a known magnet or with a U, 83 quadrupole couplings lay typically 10% from the measured ones, but small ones can be far off, and in four salts with nearly degenerate d orbitals Fe's Mössbauer splittings were mostly 1.6 to 3 times too large."}, "notes": ["The gradients are for atoms at rest. Vzz is the tensor's principal value of largest size. A coupling is the size of eQVzz/h, for the isotope's tabulated quadrupole moment Q (Stone, IAEA, INDC(NDS)-0833, 2021).", "The gradients are those of the magnetic state, whose order, uneven filling of the orbitals or slight distortion can give a site a gradient or an asymmetry that the structure's symmetry forbids. Where it makes a site's atoms differ, the largest is given. An NQR line leaves out the hyperfine field of that order, which would split it.", "The remaining notes are on the crystal's structure and ground state.", "r²SCAN puts the magnetic metals Cr, Fe and Co too low in energy beside many of their compounds, so one that has been made can seem unstable, most of all where that element is among its competing phases."], "caution": "Some of these results are doubtful; see the notes after them.", "structure": {"cell": {"a": 3.578, "b": 10.407, "c": 6.771}, "sites": [["Sc", "4c", 0, 0.4579, 0.25], ["Co", "8f", 0, 0.1599, 0.0585], ["Ga", "4c", 0, 0.7366, 0.25], ["C", "4a", 0, 0, 0]], "relaxed_in": "r²SCAN", "starting_structure": "a calculated one, made by putting other elements into a structure from the Materials Project or the Crystallography Open Database and relaxing it with the learned potential PET-OMat"}, "values": {"sites": {"Sc": {"Vzz_1e21_V_per_m2": -0.82, "asymmetry": 0.67, "isotope": "45Sc", "quadrupole_coupling_size_MHz": 4.34, "highest_NQR_line_MHz": 0.885}, "Co": {"Vzz_1e21_V_per_m2": 5.18, "asymmetry": 0.65, "isotope": "59Co", "quadrupole_coupling_size_MHz": 52.6, "highest_NQR_line_MHz": 10.8}, "Ga": {"Vzz_1e21_V_per_m2": 5.96, "asymmetry": 0.31, "Vzz_axis": "along b", "isotope": "69Ga", "quadrupole_coupling_size_MHz": 24.6, "highest_NQR_line_MHz": 12.5}, "C": {"Vzz_1e21_V_per_m2": -2.91, "asymmetry": 0.34}}}, "ground_state": {"method": "r²SCAN", "program": "dft", "energy_above_hull_meV_per_atom": 73, "magnetic_order": "antiferromagnetic", "kind_of_order_is_decided_in_this_method": false}, "notes_on_the_results": {"notes": ["By Löwdin's projections, Ga's p orbital along the axis of Vzz holds 0.86 electrons, and the two across it 0.92 each on average. These counts move charge from anions to cations, so they compare only between sites with like neighbours, and to about 0.03 electron. In our tests an imbalance of under 0.2 electron followed the gradient poorly.", "At Sc, Co and C, a coarser mesh of k-points may change the gradient by up to a quarter, or by 0.04 × 10²¹ V/m² where it is small.", "The remaining notes are on the crystal's structure and ground state.", "The magnetic order is undecided, since the lowest states are too close to rank with confidence. DFT often gives a metal weak moments that the real one lacks, so this one's may not be real."]}, "run_times": {"this_property": ["r²SCAN single point with electric field gradients, 2 runs (20 atoms, spin-polarised): 84 s (336 k-points) and 2.1 min (728 k-points) on 16 vCPUs (AMD EPYC).", "r²SCAN single point (20 atoms, 400 k-points, spin-polarised): 1.9 min on 16 vCPUs (AMD EPYC).", "Together these used 86 vCPU-minutes."]}}